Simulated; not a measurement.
{"formula": "BaSnF4", "space_group": "P4/nmm", "property": "point defect", "of": {"defect": "F vacancy", "site": ["F", "2c", 0.25, 0.25, 0.8116]}, "method": {"name": "HSE06 supercell at one k-point, with the atoms held where r²SCAN+rVV10 left them after a search in PBEsol, and corrected for its size", "program": "VASP 6.6.1, with our DFT code for the band gap and the permittivities, and pydefect 0.10.1 for the correction", "known_error": "Seven anion vacancies' levels were 0.5 eV from measured ones on average."}, "notes": ["The remaining notes are on the crystal's structure and ground state.", "The gap of a halide in r²SCAN+rVV10 is typically 25 to 35% too narrow, by our tests."], "caution": "Some of these results are doubtful; see the notes after them.", "structure": {"origin_choice": 2, "cell": {"a": 4.307, "c": 10.822}, "sites": [["Ba", "2c", 0.25, 0.25, 0.1367], ["Sn", "2c", 0.25, 0.25, 0.6199], ["F", "2a", 0.75, 0.25, 0], ["F", "2c", 0.25, 0.25, 0.8116], ["F", "4f", 0.75, 0.25, 0.3186]], "relaxed_in": "r²SCAN+rVV10", "starting_structure": "a calculated one from the Materials Project"}, "values": {"host_band_gap_eV": 4.4, "stable_charges": [1, 0, -1], "transition_levels": [{"charges": "+1/0", "above_valence_band_eV": 3.65, "below_conduction_band_eV": 0.76}, {"charges": "0/-1", "above_valence_band_eV": 4.34, "below_conduction_band_eV": 0.07}]}, "ground_state": {"method": "r²SCAN+rVV10", "program": "our DFT code", "energy_above_hull_meV_per_atom": 0, "magnetic_order": "none"}, "notes_on_the_results": {"notes": ["Charges from +1 to −1 were calculated, in a supercell of 60 atoms whose images lie 9.6 Å apart. There, at one mean-value k-point, away from Γ, VASP relaxed seven defect structures with PBEsol, and then, with r²SCAN+rVV10, the best at each charge that the defect held. A relaxation stops, often at its first step in the second functional, once it is predicted to gain under 4 meV more in the first or 8 meV in the second, and that gain is counted. One that runs out of steps may have up to 50 meV left. The size correction (after Kumagai and Oba) uses a static permittivity of 8 to 34 by axis. Of three sites it is on the one that is lowest at a charge of +1, by 0.13 and 0.45 eV in PBEsol. Its other charges were started only there, and on another site its levels may differ.", "VASP then ran HSE06 on three of the defect's structures and on the perfect cell, with the atoms held. Those are the states that were stable in r²SCAN or might become so, and the hybrid hasn't tested any other charge. The valence-band top is the perfect cell's highest level, moved by r²SCAN's step from its k-point to the true top, and the gap of 4.4 eV is HSE06's by our DFT code. These values leave out spin–orbit coupling, which narrows the ground state's gap by 0.02 eV.", "As the Fermi level rises through the gap, the defect's charge goes from +1 to 0, then −1. (+1/0) lies 3.65 eV above the valence-band top and 0.76 eV below the conduction-band bottom. (0/−1) lies 4.34 eV above the valence-band top and 0.07 eV below the conduction-band bottom.", "Counting from the valence-band top, the study from r²SCAN+rVV10's energies, in the same gap, has (+1/0) at 3.50 eV; (0/−1) at 4.22 eV.", "At a charge of +1, its nearest Sn (at first 2.07 Å away) moves about 0.3 Å outwards. At a charge of 0, with one unpaired electron and 64% of the atoms' spin on two Sn, one F atom nearby moves 2.0 Å, into the empty site (so that the vacancy is then on that atom's site), and then has 1 Sn at 2.08 Å and 2 Ba at 2.75 to 2.78 Å. At a charge of −1, its nearest Sn (at first 2.07 Å away) moves about 0.3 Å inwards.", "At a charge of 0 the vacancy has moved from the site that is named to a neighbouring one, which may be of another kind. Only the nearest neighbours are listed, so longer bonds may be left out.", "The level (0/−1) lies so near the conduction-band bottom that the charge −1 may not be stable. In the study in r²SCAN, the last electron at a charge of −1 is bound hardly more deeply, if at all, than one that traps itself in the perfect crystal, which gains 0.48 eV with its self-interaction avoided. So it may belong or pass to the host, and that charge may not be stable. HSE06 often makes so wide a gap too narrow, by a few tenths of an eV or, in the widest, by over 2 eV, so levels may lie further from one edge or both than is given, and one just inside the true gap may be missed."]}, "run_times": {"this_property": ["Our DFT code, r²SCAN single point, 2 runs (12 atoms): 11 s (64 k-points) and 20 s (196 k-points) on 4 vCPUs (AMD EPYC).", "Our DFT code, r²SCAN single point with band energies, 5 runs (12 atoms): from 8 s (64 k-points, bands at 4 k-points) to 13 s (64 k-points, bands at 42 k-points) on 4 vCPUs (AMD EPYC), summing to 50 s.", "Our DFT code, HSE06 single point with band energies (12 atoms, 36 k-points, bands at 3 k-points): 40 s on 16 vCPUs (AMD EPYC).", "Our DFT code, r²SCAN DFPT Γ-point phonons, permittivity and Born charges with their ground state (12 atoms, 64 k-points, further k-points of its own for the field's response): 21 s on 16 vCPUs (AMD EPYC).", "pydefect, finite-size charge corrections, 8 runs: 2 to 4 s each on 4 vCPUs, summing to 19 s.", "Its runs, timed or not, include those on the perfect crystal, and the semilocal search for the defect's structures."]}}